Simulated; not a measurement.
{"formula": "Ca6MgIn5", "space_group": "Cmmm", "property": "orbital make-up of the electronic states", "method": {"name": "r²SCAN, with Löwdin's projections of the states", "program": "our DFT code", "known_error": "In our tests on 61 crystals, our DFT code and VASP agreed within 0.05 eV on a centre and 1 point on a share nine times in ten, but another choice of orbitals often changes a share by 10 to 60% of itself, and typically moves a centre by 0.1 eV, or by 0.3 for an early metal's d and 0.7 for a metal's p."}, "notes": ["Our DFT code projects the states on free atoms' orbitals, made orthogonal by Löwdin's method, and our own script averages over energy, so counts and shares are approximate.", "A shell's centre is the mean energy of the middle 80% of its filled states, over all its element's atoms, and its marks are the means around their 10% and 90% points. Its count includes its share of the bonds, so a formally empty shell has one too.", "Energies are from the Fermi level, and states are counted down to −17 eV. A shell may have gaps between its marks, so its centre is a mean and needn't be a level. Weight in a distant band can pull a mark far out, and the centre too.", "Densities of states are of both spins, and are converged to about 5%, except beside narrow peaks and in dips. Those at the Fermi level are averaged over about 0.1 eV, so beside a steep edge they take in its tail.", "The rest of the states lies in shells that aren't named, such as most elements' outer s, or in no orbital, as between the atoms. Most metals' empty p shells aren't projected on, so their neighbours' counts and shares take in part of that weight.", "The empty d shell of Ca is projected on for the shares, and not for the counts.", "The d shell of Ca is wide enough to take in part of the neighbours' states, so its weight at the Fermi level can be too high.", "These states are calculated without spin–orbit coupling, which would split In 5p."], "values": {"filled_shells": {"In 5s": {"electrons_per_atom": 1.6, "centre_eV": -5.24, "lower_mark_eV": -6.6, "upper_mark_eV": -2.5}, "In 5p": {"electrons_per_atom": 2.9, "centre_eV": -1.45, "lower_mark_eV": -3.9, "upper_mark_eV": -0.3}}, "states_at_the_fermi_level_per_eV_per_atom": 0.46, "mean_states_per_eV_per_atom_in_ranges_from_the_fermi_level": {"−1.5 to 0 eV": 0.63, "−0.3 to 0 eV": 0.51, "0 to 0.3 eV": 0.44, "0 to 1.5 eV": 0.46}, "shares_at_the_fermi_level_percent": {"In 5p": 49, "Ca 3d": 38, "In 5s": 4, "the rest": 9}, "states_at_the_fermi_level_per_eV_per_atom_of_its_element": {"Ca 3d": 0.35, "In 5s": 0.042, "In 5p": 0.55}}, "structure": {"cell": {"a": 5.466, "b": 16.451, "c": 7.618}, "sites": [["Ca", "4k", 0, 0, 0.2572], ["Ca", "8n", 0, 0.3302, 0.2495], ["Mg", "2b", 0.5, 0, 0], ["In", "2c", 0.5, 0, 0.5], ["In", "4i", 0, 0.1579, 0], ["In", "4j", 0, 0.1659, 0.5]], "relaxed_in": "r²SCAN", "starting_structure": "a calculated one from the Alexandria database"}, "ground_state": {"method": "r²SCAN", "program": "our DFT code", "energy_above_hull_meV_per_atom": 4, "magnetic_order": "none"}, "notes_on_the_results": {"notes": ["Within 1.5 eV of the Fermi level the density of states, per eV and atom and averaged over about 0.1 eV, is highest (0.88) at −1.15 eV. It stays above half of that from −1.78 to +0.03 eV, which reaches beyond those 1.5 eV. Within 1.5 eV of the Fermi level it is lowest (0.36) at +0.55 eV."]}, "run_times": {"this_property": ["Our DFT code, r²SCAN single point with density of states, 2 runs (12 atoms, 245 k-points, 1,521-point k-mesh for the density of states): 32 to 42 s each on 16 vCPUs (AMD EPYC).", "Of these, the runs added for the analysis of the shells (methods run: r²SCAN) used 8.5 vCPU-minutes.", "Of these, the runs added for the analysis of the Fermi level (methods run: r²SCAN) used 11 vCPU-minutes.", "A calculation may also rest on runs that weren't added for it."]}}